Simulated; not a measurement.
{"title": "HCl breaking the Si–C back bond of (*CH₂)(*O)₂SiF, on α-cristobalite SiO₂(101) with 4.9 single silanols per nm²", "sort": "cleavage of a back bond", "process": "chemical etching, by neutral molecules or atoms in a vacuum, with no ions, light or solvent", "equation": "(*CH₂)(*O)₂SiF + HCl(g) → (*O)₂SiClF + *CH₃", "notation": "A star marks an atom that is bound to the rest of the solid, a dot a dangling bond, and (g) one molecule or atom in the gas.", "surface": "α-cristobalite SiO₂(101) with 4.9 single silanols per nm². CH₂ took the place of one of the O atoms that bind the reacting atom to the solid. On the reacting Si atom, F took the place of OH.", "molecules": ["HCl, hydrogen chloride"], "series": [{"series": "A molecule breaks one of a surface atom's bonds (the proton's relay: none; the surface: α-cristobalite SiO₂(101) with 4.9 single silanols per nm²; the site: 1; the bond: to *CH₂ (a back bond); the atom's end groups: F; the atom's bonds to the solid: 3; the atom's replaced neighbours: 1 CH₂)", "what_changes": "the etchant", "here": "HCl"}, {"series": "A molecule breaks one of a surface atom's bonds (the etchant: HCl; the proton's relay: none; the surface: α-cristobalite SiO₂(101) with 4.9 single silanols per nm²; the site: 1; the atom's end groups: F; the atom's bonds to the solid: 3; the atom's replaced neighbours: 1 CH₂; the kind of bond: one to the solid)", "what_changes": "the bond", "here": "to *CH₂ (a back bond)"}, {"series": "A molecule breaks one of a surface atom's bonds (the etchant: HCl; the proton's relay: none; the surface: α-cristobalite SiO₂(101) with 4.9 single silanols per nm²; the site: 1; the atom's end groups: F; the atom's bonds to the solid: 3; the kind of bond: one to the solid)", "what_changes": "the atom's replaced neighbours, and where an atom has unlike bonds the one that breaks", "here": "1 CH₂, bond to *CH₂ (a back bond)"}], "method": {"slab": "The slab was cut from the bulk crystal, with two sheets of tetrahedra. Its lowest layers are held at the bulk's places, and their cut bonds are capped with H. Its top was annealed with the learned potential PET-MAD-S 1.6, and r²SCAN+rVV10 then chose among several forms. For this record DFT relaxed all but the 40 held atoms of the slab's 113 (Si₃₂CH₁₇O₆₂F), in a periodic cell of 12.86 by 12.86 Å at 99° (1.63 nm²) that is 25 Å high.", "dft": "Plane-wave PAW DFT, with a cutoff of 570 eV (around which the plane waves fade out), the Γ point alone, Gaussian smearing of 0.01 eV and a dipole correction. Each gas is one molecule in a box, at the same cutoff. Structures were converged on r²SCAN+rVV10's own forces, to 0.03 eV/Å unless a doubt says otherwise, by our optimiser, in which a learned potential only chooses the next point. Each energy is then a single point with a search for lower electronic states, magnetic ones included. The values in HSE06-D3(BJ), rev-vdW-DF2, RPBE and ωB97M-V are such single points on r²SCAN+rVV10's structures, and not those methods' own minima or saddles. RPBE has no dispersion term, so can put a state that dispersion binds, as it does a large adsorbed molecule, far too high.", "search": "Paths were searched with the potential PET-MAD (PET-MAD-S 1.6, learned from r²SCAN without spin), with D3(BJ) added. From 1 choice of reacting atoms it relaxed 179 poses with the bonds half made, tried to climb from 26 of them to saddles, and drove the bonds from 16 other starts, and found 42 paths, repeats included. 4 of the lowest paths were then tried in DFT. The record gives one that runs downhill from the gas if there is one, and otherwise the lowest, preferring those without side reactions. Each saddle has a negative curvature in DFT, and was followed down on both sides. A lower path, or another reaction altogether, may exist. Any barrier between the gas and the path's start wasn't searched for in DFT. Beside those counts, a second search from 37 new starts, with another learned potential, offered DFT one further path. The lowest product was also sought by a second search, from new starts.", "clusters": "A value “on a cluster” is the slab's in ωB97M-V, plus the named method's less ωB97M-V's on CH8ClFO2Si2, which is cut from each structure around the reacting atoms, with H on its 5 cut bonds. A gas is its own cluster. Those runs are the DFT code's, all-electron and scalar-relativistic, with the functionals in x2c-TZVPPall with added diffuse functions, and with no counterpoise correction. CCSD(T) is on restricted Hartree–Fock orbitals, with a frozen core and frozen natural orbitals, in x2c-TZVPPall, and MP2 adds the step to x2c-QZVPPall with diffuse functions, without extrapolating. Whatever the cluster leaves out, such as most of a molecule's binding by dispersion, stays the hybrid's. As a test of the cut, the change from r²SCAN+rVV10 to ωB97M-V in the barrier differs by 0.06 eV between cluster and slab, or 2% of that value.", "zero_point_terms": "They are harmonic, from the vibrations of 10 atoms at and around the reacting bonds, with all the others held.", "warnings": "The optimiser's points go through the program's interface for dynamics, which can warn of a trajectory's energy whenever the search jumps to an unrelated structure. A real change of electronic state at a given structure shows against its single point, and is then listed as a doubt."}, "known_errors": ["Where 17 saddles from the same search were set against experiments, mostly for small molecules on silicon and metals, r²SCAN+rVV10's energy from the gas was off by 0.38 eV on average (70% of their mean size), and too low in 16. Against seven measured activation energies of eliminations from silanes, halodisilanes and germanes in the gas, r²SCAN+rVV10 with zero-point terms was off by 0.18 eV on average (8%), and missed our mark on the changes between like reactions (0.28 eV off, or about 100% of their mean size). On those molecules ωB97M-V (7%) and CCSD(T) (5%) met our marks. The highest step of one atom's removal didn't predict the measured activation energies of eight whole etches of Si and SiO₂, and missed our mark. Three of those, all by halogens or their atoms, had a stage for which no path to a stable product was found, and the other five were off by 0.8 eV on average (about 80%).", "In a random 44 steps with a whole barrier, a harder search from another seed moved that by a mean 0.04 eV (3%), and lowered no highest saddle by over 0.05 eV, but in two it found only a barrier 0.3 or 0.5 eV (5 or 48%) higher. Of eight with a partial or stray path, it lowered one by 1.05 eV (75% of those barriers' mean). Of 11 with no barrier, it gave a saddle in one. ", "Energies are electronic ones, extrapolated to no smearing, with no zero-point, thermal or entropy terms and no spin–orbit coupling. They hold for this slab and coverage, and the slab's size wasn't varied for this case."], "reacting_bonds": {"mechanism_searched": "The reacting Si atom gains Cl, and the C atom from which it parts gains H.", "site_and_mechanism": "directly", "bonds_to_form": ["Si81–Cl114", "C85–H115"], "bonds_to_break": ["Cl114–H115", "Si81–C85"]}, "outcome": "One saddle was found on the path.", "values": [{"quantity": "barrier", "definition": "The energy of the saddle less that of the adsorbed complex. The path itself starts 0.18 eV above the latter, and no barrier between those two was calculated.", "eV": {"r²SCAN+rVV10": 2.33, "CCSD(T) on a cluster": 2.6, "HSE06-D3(BJ)": 2.4, "rev-vdW-DF2": 2.33, "RPBE": 2.4, "ωB97M-V": 2.48}, "agreement": "The slab's 4 methods with dispersion span 0.15 eV, or 6% of r²SCAN+rVV10's value.", "zero_point_term_to_add_eV": {"r²SCAN+rVV10": -0.02}}, {"quantity": "saddle's energy from the gas", "definition": "The energy of the saddle less that of the reactants apart. It's negative where the saddle lies below the gas's level.", "eV": {"r²SCAN+rVV10": 1.85, "CCSD(T) on a cluster": 2.17, "HSE06-D3(BJ)": 1.91, "rev-vdW-DF2": 1.89, "RPBE": 2.24, "ωB97M-V": 2.05}, "agreement": "The slab's 4 methods with dispersion agree on the sign, and span 0.20 eV, or 11% of r²SCAN+rVV10's value. RPBE, without dispersion, has the same sign as r²SCAN+rVV10.", "zero_point_term_to_add_eV": {"r²SCAN+rVV10": 0.04}}, {"quantity": "reverse barrier", "definition": "The energy of the saddle less that of the path's end.", "eV": {"r²SCAN+rVV10": 1.67, "CCSD(T) on a cluster": 1.93, "HSE06-D3(BJ)": 1.64, "rev-vdW-DF2": 1.49, "RPBE": 1.18, "ωB97M-V": 1.83}, "agreement": "The slab's 4 methods with dispersion span 0.34 eV, or 20% of r²SCAN+rVV10's value.", "zero_point_term_to_add_eV": {"r²SCAN+rVV10": -0.12}}, {"quantity": "adsorption energy", "definition": "The energy of the adsorbed complex less that of the reactants apart. It's negative where the gas binds, before it reacts. Only places near the reacting sites were searched.", "eV": {"r²SCAN+rVV10": -0.48, "CCSD(T) on a cluster": -0.43, "HSE06-D3(BJ)": -0.48, "rev-vdW-DF2": -0.45, "RPBE": -0.16, "ωB97M-V": -0.43}, "agreement": "The slab's 4 methods with dispersion agree on the sign, and span 0.05 eV, or 10% of r²SCAN+rVV10's value. RPBE, without dispersion, has the same sign as r²SCAN+rVV10.", "zero_point_term_to_add_eV": {"r²SCAN+rVV10": 0.06}}, {"quantity": "reaction energy", "definition": "The energy of the path's end less that of the reactants apart. It's negative where the step releases energy. The product is the minimum in which this path ends, and may not be the lowest.", "eV": {"r²SCAN+rVV10": 0.17, "CCSD(T) on a cluster": 0.24, "HSE06-D3(BJ)": 0.27, "rev-vdW-DF2": 0.4, "RPBE": 1.07, "ωB97M-V": 0.22}, "agreement": "The slab's 4 methods with dispersion agree on the sign, and span 0.23 eV, or 135% of r²SCAN+rVV10's value. RPBE, without dispersion, has the same sign as r²SCAN+rVV10.", "zero_point_term_to_add_eV": {"r²SCAN+rVV10": 0.16}}], "rate_constants": {"about": "log₁₀ of rates in s⁻¹ over one saddle at one site, by harmonic transition-state theory. Each takes its method's energies, and r²SCAN+rVV10's quantum vibrations of the atoms that the zero-point terms cover, with those under 50 cm⁻¹ raised to that. The spread is that of the methods with dispersion. It isn't the whole error, since tunnelling, other paths, anharmonic motion and the other atoms' entropy are left out. None is given where a barrier is too low for the theory, or from a molecule that the method binds by under 3kT. They haven't been checked against measurements, and aren't rates of growth or etching.", "tables": [{"of": "From the gas over the saddle. It's for a free site and an ideal gas at 1 Torr, and holds while adsorbed molecules mostly desorb again. None is given where they would mostly fill the site.", "rates": [{"celsius": 25, "log10_per_second": {"r²SCAN+rVV10": -29.2, "CCSD(T) on a cluster": -34.8, "HSE06-D3(BJ)": -30.4, "rev-vdW-DF2": -30.0, "RPBE": -36.0, "ωB97M-V": -32.7}, "spread_in_decades": 5.6}, {"celsius": 250, "log10_per_second": {"r²SCAN+rVV10": -15.6, "CCSD(T) on a cluster": -18.7, "HSE06-D3(BJ)": -16.2, "rev-vdW-DF2": -16.0, "RPBE": -19.4, "ωB97M-V": -17.6}, "spread_in_decades": 3.1}, {"celsius": 600, "log10_per_second": {"r²SCAN+rVV10": -8.2, "CCSD(T) on a cluster": -10.1, "HSE06-D3(BJ)": -8.6, "rev-vdW-DF2": -8.5, "RPBE": -10.5, "ωB97M-V": -9.4}, "spread_in_decades": 1.9}]}, {"of": "From the adsorbed complex over the saddle. The molecule can desorb instead, so this doesn't rank gases by how readily they react.", "rates": [{"celsius": 25, "log10_per_second": {"r²SCAN+rVV10": -26.9, "CCSD(T) on a cluster": -31.5, "HSE06-D3(BJ)": -28.1, "rev-vdW-DF2": -27.0, "RPBE": -28.1, "ωB97M-V": -29.6}, "spread_in_decades": 4.6}, {"celsius": 250, "log10_per_second": {"r²SCAN+rVV10": -10.1, "CCSD(T) on a cluster": -12.7, "HSE06-D3(BJ)": -10.8, "rev-vdW-DF2": -10.2, "RPBE": null, "ωB97M-V": -11.6}, "spread_in_decades": 2.6}, {"celsius": 600, "log10_per_second": {"r²SCAN+rVV10": -1.2, "CCSD(T) on a cluster": -2.7, "HSE06-D3(BJ)": -1.6, "rev-vdW-DF2": -1.2, "RPBE": null, "ωB97M-V": -2.1}, "spread_in_decades": 1.5}]}, {"of": "Backwards from the path's end over the saddle.", "rates": [{"celsius": 25, "log10_per_second": {"r²SCAN+rVV10": -13.6, "CCSD(T) on a cluster": -17.9, "HSE06-D3(BJ)": -13.1, "rev-vdW-DF2": -10.5, "RPBE": -5.2, "ωB97M-V": -16.3}, "spread_in_decades": 7.4}, {"celsius": 250, "log10_per_second": {"r²SCAN+rVV10": -2.2, "CCSD(T) on a cluster": -4.7, "HSE06-D3(BJ)": -1.9, "rev-vdW-DF2": -0.4, "RPBE": 2.6, "ωB97M-V": -3.7}, "spread_in_decades": 4.3}, {"celsius": 600, "log10_per_second": {"r²SCAN+rVV10": 3.9, "CCSD(T) on a cluster": 2.4, "HSE06-D3(BJ)": 4.1, "rev-vdW-DF2": 4.9, "RPBE": 6.7, "ωB97M-V": 3.0}, "spread_in_decades": 2.5}]}]}, "notes": ["A separate search over sites and conformers found no product of this equation alone that lies more than 0.05 eV below this path's."], "states": {"about": "All of these are r²SCAN+rVV10's, unless a key names another method. An atom's number is its place in the cell, and a bonded neighbour is any atom within about 1.3 times the sum of the covalent radii, which at a saddle can be a mere contact. Energies count from the surface before the step, with any arriving gas far away. An imaginary wavenumber is from DFT's curvature along a direction that the optimiser's model gave, so its size is a lower limit. Stiff vibrations are the harmonic ones above 1300 cm⁻¹, of the atoms around the reacting bonds alone. A slab's gap and edges are those of the whole thin slab at its k-points, surface states and underside included, so they aren't the material's own. Where a molecule has no bound empty level, its LUMO is a state of its box. The dipole is the whole cell's, and is positive where its positive end is on top.", "in_order": [{"state": "the surface before the step", "is": "a minimum", "lengths_Å": {"Si81–C85": 1.83}, "stiff_vibrations_per_cm": [1384, 3023, 3076], "bonded_neighbours_Å": {"Si81": "F113 1.60, O78 1.62, O57 1.62, C85 1.83", "C85": "H112 1.10, H111 1.10, Si81 1.83, Si61 1.85"}, "bader_charges_e": {"Si81": 3.27, "C85": -1.54}, "gap_eV": {"r²SCAN+rVV10": 6.71, "HSE06-D3(BJ)": 7.76}, "band_edges_from_the_vacuum_eV": {"r²SCAN+rVV10": {"highest_filled": -8.19, "lowest_empty": -1.47}, "HSE06-D3(BJ)": {"highest_filled": -9.07, "lowest_empty": -1.31}}, "dipole_e_Å": 0.0, "angles_deg": {"Si81–C85–Si61": 122}}, {"state": "the arriving gas", "is": "a molecule of HCl", "lengths_Å": {"Cl114–H115": 1.28}, "stiff_vibrations_per_cm": [2973], "bonded_neighbours_Å": {"Cl114": "H115 1.28", "H115": "Cl114 1.28"}, "bader_charges_e": {"Cl114": -0.29, "H115": 0.29}, "homo_lumo_gap_eV": {"r²SCAN+rVV10": 7.77, "HSE06-D3(BJ)": 8.29}}, {"state": "the adsorbed complex", "is": "a minimum off the path, the lowest that was found with the gas whole, which may lie at another site", "energy_eV": -0.48, "lengths_Å": {"Cl114–H115": 1.31, "H115–O97": 1.79, "Cl114–H102": 2.35}, "stiff_vibrations_per_cm": [1385, 2535, 3024, 3078], "bonded_neighbours_Å": {"O97": "H101 0.97, Si73 1.64", "H102": "O98 0.97", "Cl114": "H115 1.31", "H115": "Cl114 1.31"}, "bader_charges_e": {"O97": -1.44, "H102": 0.63, "Cl114": -0.41, "H115": 0.4, "sum over the atoms from the gas": -0.01}, "gap_eV": {"r²SCAN+rVV10": 6.61, "HSE06-D3(BJ)": 7.49}, "dipole_e_Å": -0.09}, {"state": "the path's start", "is": "a minimum", "energy_eV": -0.3, "lengths_Å": {"Si81–Cl114": 4.01, "C85–H115": 3.91, "Cl114–H115": 1.3, "Si81–C85": 1.83}}, {"state": "the saddle", "is": "a saddle", "energy_eV": 1.85, "lengths_Å": {"Si81–Cl114": 2.55, "C85–H115": 1.19, "Cl114–H115": 1.91, "Si81–C85": 2.12}, "angles_deg": {"H115–Cl114–Si81": 45, "C85–Si81–Cl114": 81, "Cl114–H115–C85": 162, "Si81–C85–H115": 58}, "imaginary_wavenumber_per_cm": 285, "stiff_vibrations_per_cm": [1326, 1512, 1918, 2971, 3020], "bonded_neighbours_Å": {"Si81": "F113 1.58, O78 1.59, O57 1.64, H115 1.80, C85 2.12, Cl114 2.55", "C85": "H112 1.10, H111 1.11, H115 1.19, Si61 1.88, Si81 2.12", "Cl114": "Si81 2.55", "H115": "C85 1.19, Si81 1.80"}, "bader_charges_e": {"Si81": 3.27, "C85": -1.23, "Cl114": -0.7, "H115": 0.18, "sum over the atoms from the gas": -0.52}, "gap_eV": {"r²SCAN+rVV10": 5.52, "HSE06-D3(BJ)": 6.36}, "dipole_e_Å": -0.25}, {"state": "the path's end", "is": "a minimum", "energy_eV": 0.17, "lengths_Å": {"Si81–Cl114": 2.03, "C85–H115": 1.09, "Cl114–H115": 2.88, "Si81–C85": 3.22}, "stiff_vibrations_per_cm": [1452, 1484, 3043, 3121, 3173], "bonded_neighbours_Å": {"Si81": "F113 1.57, O57 1.61, O78 1.61, Cl114 2.03", "C85": "H112 1.09, H115 1.09, H111 1.09, Si61 1.81", "Cl114": "Si81 2.03", "H115": "C85 1.09"}, "bader_charges_e": {"Si81": 3.29, "C85": -0.8, "Cl114": -0.77, "H115": 0.03, "sum over the atoms from the gas": -0.74}, "gap_eV": {"r²SCAN+rVV10": 6.35, "HSE06-D3(BJ)": 7.24}, "dipole_e_Å": 0.06}]}, "structures": {"about": "Positions in Å of the reacting groups and the atoms that hold them, with the vacuum along +z. The minima and saddles are r²SCAN+rVV10's. The slab is periodic in its plane, so two bonded atoms may be printed a cell apart.", "the path's start": "O57 5.24 11.14 11.64; Si61 7.44 14.08 11.86; O78 3.70 13.15 12.39; Si81 4.98 12.24 12.80; C85 6.42 13.29 13.19; H111 6.07 14.06 13.87; H112 7.12 12.67 13.76; F113 4.51 11.45 14.10; Cl114 4.01 15.07 15.47; H115 3.67 15.77 14.44", "the saddle": "O57 5.42 11.32 11.68; Si61 7.49 14.04 11.83; O78 3.71 13.06 12.34; Si81 4.83 12.13 12.97; C85 6.68 13.12 13.26; H111 7.16 13.57 14.15; H112 7.05 12.09 13.35; F113 4.51 10.92 13.94; Cl114 4.24 13.47 15.06; H115 5.70 13.45 13.83", "the path's end": "O57 5.43 11.22 11.82; Si61 7.58 14.35 11.77; O78 3.55 12.82 12.54; Si81 4.44 11.57 13.03; C85 6.67 13.88 13.26; H111 7.08 14.43 14.11; H112 6.86 12.83 13.46; F113 3.59 10.27 13.26; Cl114 5.09 11.83 14.94; H115 5.60 14.09 13.22"}, "run_times": ["relaxations with the learned potential PET-MAD and D3(BJ) (113 atoms): 44 s on 8 vCPUs (AMD EPYC).", "r²SCAN+rVV10 relaxation, with the learned potential PET-MAD choosing the steps, 10 runs (113 to 115 atoms): 39 to 201 s each on 16 vCPUs (AMD EPYC, AMD EPYC 9755, Intel Xeon).", "r²SCAN+rVV10 single point, with a search for lower electronic states, 13 runs (113 to 115 atoms): 46 to 174 s each on 16 vCPUs (AMD EPYC, AMD EPYC 9755, AMD EPYC 9R45, Intel Xeon, Intel Xeon Platinum 8175M).", "search for the step's paths with the learned potential PET-MAD and D3(BJ) (115 atoms): 1,659 s on 16 vCPUs (AMD EPYC).", "starts for a second search with the learned potential PET-MAD and D3(BJ) (115 atoms): 307 s on 8 vCPUs (Intel Xeon).", "searches for saddles and their ends with a learned potential, and not DFT (115 atoms): 21 s on one shared H100.", "single points on a second search's paths with the learned potential PET-MAD and D3(BJ) (115 atoms): 40 s on 4 vCPUs (Intel Xeon).", "r²SCAN+rVV10 relaxation of a molecule in the DFT code, with the learned potential PET-MAD choosing the steps (2 atoms): 14 s on 8 vCPUs (AMD EPYC).", "r²SCAN+rVV10 single point of a molecule in the DFT code, with a search for lower electronic states (2 atoms): 14 s on 8 vCPUs (AMD EPYC).", "r²SCAN+rVV10 search for saddles and their ends in the DFT code, with the learned potential PET-MAD choosing the steps (115 atoms): 1,054 s on 16 vCPUs (Intel Xeon).", "search for the lowest product with the learned potential PET-MAD and D3(BJ) (115 atoms): 366 s on 16 vCPUs (Intel Xeon).", "first guesses at the step's saddles with the learned potential PET-MAD and D3(BJ) (115 atoms): 609 s on 16 vCPUs (AMD EPYC).", "relaxations with a learned potential, and not DFT (115 atoms): 44 s on one shared H100.", "checks of the proposed structures with the learned potential PET-MAD and D3(BJ) (115 atoms): 15 s on 8 vCPUs (Intel Xeon).", "rev-vdW-DF2 single point of a molecule in the DFT code, with a search for lower electronic states (2 atoms): 11 s on 8 vCPUs (AMD EPYC).", "RPBE single point of a molecule in the DFT code, with a search for lower electronic states (2 atoms): 6 s on 8 vCPUs (AMD EPYC).", "HSE06-D3(BJ) single point of a molecule in the DFT code, with a search for lower electronic states (2 atoms): 11 s on 8 vCPUs (AMD EPYC).", "ωB97M-V single point of a molecule in the DFT code, with a search for lower electronic states (2 atoms): 27 s on 8 vCPUs (AMD EPYC).", "rev-vdW-DF2 single point, with a search for lower electronic states (113 atoms): 46 s on 16 vCPUs (AMD EPYC).", "RPBE single point, with a search for lower electronic states (113 atoms): 38 s on 16 vCPUs (AMD EPYC).", "HSE06-D3(BJ) single point, with a search for lower electronic states (113 atoms): 267 s on 16 vCPUs (Intel Xeon).", "ωB97M-V single point, with a search for lower electronic states (113 atoms): 1,354 s on 16 vCPUs (AMD EPYC 9755).", "rev-vdW-DF2 single points on 3 structures in the DFT code, with a search for lower electronic states (115 atoms): 113 s on 16 vCPUs (AMD EPYC).", "RPBE single points on 3 structures in the DFT code, with a search for lower electronic states (115 atoms): 100 s on 16 vCPUs (Intel Xeon).", "HSE06-D3(BJ) single points on 3 structures in the DFT code, with a search for lower electronic states (115 atoms): 1,142 s on 16 vCPUs (Intel Xeon).", "ωB97M-V single points on 3 structures in the DFT code, with a search for lower electronic states (115 atoms): 5,496 s on 16 vCPUs (Intel Xeon).", "r²SCAN+rVV10 force constants by finite differences in the DFT code, 4 runs (113 to 115 atoms): 469 to 1,230 s each on 16 vCPUs (AMD EPYC, Intel Xeon).", "r²SCAN+rVV10 force constants by finite differences in the DFT code (2 atoms): 23 s on 8 vCPUs (AMD EPYC).", "single points of a molecule or a capped cluster in HSE06-D3(BJ), ωB97M-V, r²SCAN+rVV10, in a triple-zeta basis, in the DFT code, 5 runs (2 to 15 atoms): 3 to 20 s each on 8 vCPUs (AMD EPYC, Intel Xeon).", "CCSD(T) of a molecule or a capped cluster in a triple-zeta basis, with MP2 in a quadruple-zeta one, in the DFT code, 4 runs (13 to 15 atoms): 31 to 45 s each on 16 vCPUs (AMD EPYC, Intel Xeon).", "CCSD(T) of a molecule or a capped cluster in a triple-zeta basis, with MP2 in a quadruple-zeta one, in the DFT code (2 atoms): 3 s on 8 vCPUs (AMD EPYC)."]}